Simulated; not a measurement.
{"material": "amorphous SiO₂/largely crystalline HfO₂ with an oxide layer of Pa", "family": "dipole layers between amorphous silica and largely crystalline hafnia", "design": {"dopant": "Pa", "codopant": null, "share": 50}, "added_cations_1e14_per_cm2": {"Pa": 7.26}, "method": "Learned potentials made this structure. NEP89 quenched the two films, and PET-MAD relaxed them, and then, with every mass set to 25 u, melted the middle of the stack at 5000 K, held it at 3200 K for 4.5 ps, cooled it to 1400 K in 9 ps and then to 100 K, and relaxed it. r²SCAN at 500 eV (PAW, Γ point, dipole correction) then relaxed it for up to 12 steps, towards 0.12 eV/Å. Atoms tagged 0 stayed where the potentials put them, and those tagged 2 moved as one body. The undoped stacks' and crystalline oxides' values were calculated beforehand in the DFT code, with the same PAW files. A threshold shift is the vacuum step of a blank, which is the same stack with a layer of HfO₂, less this stack's.", "check_against_measurements": "This method missed its check: for six elements, differences between mean shifts were 0.32 V off, where 0.25 was allowed and predicting no change gives 0.44. That supports a large change's direction, and not its size. The other quantities are unchecked. No measured shift was compared for Pa.", "limits": "There is no silicon channel, gate metal or fixed charge, and the layer was put at the interface by hand. The potentials have no explicit long-range electrostatics. PET-MAD's energies favour large dipoles more than r²SCAN's do, so it probably exaggerates differences between layers. The slab's free faces can set its gap. The melt's height is fixed by an assumed volume for each oxide, which the added thickness mostly repeats.", "note": "This is one small glass. Its step scatters from glass to glass by 0.6 to 1.2 V, depending on the layer, so only the mean of many is a prediction. A state's shares are as the DFT code divides it among the atoms, and another division would give other shares.", "zero_of_the_shifts": "The blank only adds HfO₂ to HfO₂, which should shift nothing, yet its vacuum step lies 0.26 ± 0.05 V from that of the stack with no layer, for an unknown cause. So the zero of these shifts is unsure by about that much, and those from the blank were mostly more negative than the measured ones.", "threshold_shift_of_all_cells_V": {"mean": -0.263, "standard_error": 0.056, "cells": 127, "mean_from_the_stack_with_no_layer": 0.001}, "r2SCAN": {"vacuum_step_hafnia_less_silica_eV": -0.784, "slab_gap_eV": 2.861, "highest_filled_state_shares": {"O": 0.95, "Si": 0.0, "Hf": 0.04, "Pa": 0.0}, "lowest_empty_state_shares": {"O": 0.1, "Si": 0.0, "Hf": 0.0, "Pa": 0.9}, "threshold_shift_V": -0.736, "largest_force_left_eV_per_angstrom": 0.098, "dopants": {"Pa": {"effective_coordination_number": 5.26, "oxygen_bond_angstrom": 2.17, "share_of_its_oxygens_on_Si": 0.21, "share_of_its_oxygens_on_Hf": 0.62}}, "Si_O_Si_bridges": 43, "oxygens_on_one_Si": 10, "O_O_bonds": 0}, "structure_from_the_learned_potentials": {"cell_angstrom": [10.5, 10.5, 30.0], "elements": "O Si O Si O O O Si O O Si Si O O Si Si O Si O Si O O O O O O Si O O Si Si O Si O O O O O O O O O Si O Si Si Si Si O O O O O O O O Si Si O O O O Si Si O O Si O O O O Si O O Hf O Hf O O O O O O O Hf Hf O Hf O O O O O O O O O O O Hf O Hf O O O Hf Hf O Hf O Hf O O O O Hf O O O O O Hf Hf Hf O Hf O Hf O O O O O Hf Hf O Hf Hf Hf O Hf O Hf O O O O Pa Pa O O O Pa Pa O O Pa O O O O O O O O O Pa Pa Pa O O O", "tags": "1001101011100111000101100011100111001000000110010111100010001011001111101211211111111112221221112222222121112221222121212221111122212112222111221111111111111111111111111111", "positions_angstrom": [[3.204, 9.747, 12.6], [8.084, 5.656, 6.642], [2.458, 1.23, 7.839], [0.885, 1.524, 12.004], [4.149, 6.084, 9.92], [4.621, 7.228, 5.548], [2.747, 2.81, 9.853], [8.967, 0.831, 7.227], [6.15, 8.14, 10.555], [7.063, 0.071, 10.768], [3.574, 2.618, 11.242], [7.81, 8.662, 6.844], [7.625, 8.585, 8.477], [8.452, 6.836, 10.688], [4.618, 5.557, 11.358], [6.693, 9.342, 9.644], [8.011, 5.58, 8.271], [2.859, 3.557, 5.81], [8.404, 7.239, 6.316], [6.998, 7.049, 11.414], [5.014, 1.647, 7.285], [5.58, 4.279, 17.192], [1.384, 6.299, 16.523], [6.356, 9.006, 6.212], [0.539, 3.223, 8.007], [4.599, 8.04, 8.011], [6.463, 1.581, 11.053], [9.074, 4.41, 10.372], [6.249, 5.627, 11.418], [5.016, 5.669, 5.962], [3.93, 6.607, 8.437], [0.829, 8.036, 13.423], [1.264, 7.388, 9.332], [4.041, 6.496, 12.481], [9.648, 1.973, 6.278], [4.716, 5.544, 7.539], [9.638, 9.415, 10.943], [10.43, 6.488, 8.995], [6.643, 5.344, 5.878], [5.637, 10.237, 8.801], [2.336, 6.854, 8.195], [2.965, 3.714, 7.421], [6.07, 1.26, 8.432], [7.624, 2.479, 11.712], [6.79, 5.11, 16.518], [10.417, 3.417, 6.488], [4.815, 8.59, 6.482], [9.837, 0.838, 14.558], [9.85, 0.458, 8.521], [7.366, 7.708, 12.833], [8.788, 10.15, 14.128], [0.942, 0.685, 10.623], [1.737, 7.269, 10.867], [3.967, 4.629, 5.215], [7.546, 1.38, 7.785], [0.984, 8.976, 9.086], [8.79, 3.882, 14.636], [3.644, 0.997, 6.696], [3.87, 9.921, 6.266], [9.304, 4.615, 6.258], [2.428, 2.064, 12.253], [1.226, 3.705, 5.506], [9.033, 5.816, 9.534], [8.91, 3.516, 11.722], [8.76, 9.914, 6.439], [3.258, 1.998, 5.45], [0.044, 10.114, 9.767], [7.158, 0.23, 16.259], [6.051, 2.297, 9.649], [8.726, 4.413, 13.075], [0.461, 0.701, 13.34], [2.073, 2.758, 8.373], [1.467, 2.532, 21.14], [3.22, 9.122, 22.964], [8.568, 3.744, 19.115], [8.522, 7.665, 21.206], [1.468, 8.008, 23.249], [8.487, 8.607, 17.117], [9.738, 4.819, 15.514], [3.348, 10.13, 15.921], [5.638, 9.43, 14.233], [5.175, 5.269, 20.3], [6.691, 7.758, 19.136], [3.166, 7.679, 19.02], [3.211, 1.066, 20.721], [3.259, 6.308, 20.548], [5.04, 0.004, 20.886], [10.219, 0.095, 24.352], [8.467, 4.193, 24.778], [4.966, 4.192, 24.785], [4.613, 1.917, 17.42], [8.47, 1.387, 24.727], [1.47, 9.447, 24.776], [10.375, 7.677, 18.98], [8.245, 2.236, 17.502], [1.476, 7.757, 21.074], [10.218, 9.123, 22.963], [8.467, 9.445, 24.778], [4.968, 6.636, 24.728], [3.22, 5.342, 24.354], [10.215, 1.346, 22.767], [3.22, 0.092, 24.355], [1.465, 6.637, 24.721], [2.737, 1.881, 14.986], [1.464, 1.388, 24.724], [10.265, 1.156, 20.69], [10.16, 6.467, 20.586], [4.868, 2.523, 21.022], [6.718, 0.093, 24.354], [3.221, 3.873, 22.963], [8.466, 2.757, 23.252], [8.456, 2.546, 21.132], [6.714, 3.874, 22.964], [3.22, 1.346, 22.772], [4.969, 9.444, 24.781], [1.432, 3.777, 19.372], [6.713, 6.596, 22.772], [4.886, 1.585, 11.675], [6.716, 9.124, 22.962], [10.432, 0.596, 16.038], [10.218, 6.595, 22.768], [8.467, 8.008, 23.252], [6.717, 5.342, 24.356], [2.647, 7.877, 12.604], [3.017, 2.396, 19.229], [6.785, 6.559, 20.694], [7.303, 3.935, 15.409], [1.451, 9.012, 19.401], [1.471, 4.195, 24.778], [3.219, 6.596, 22.77], [4.972, 1.387, 24.73], [6.664, 2.986, 19.306], [8.469, 6.634, 24.722], [6.314, 2.129, 16.502], [4.705, 3.612, 19.056], [10.219, 3.871, 22.963], [4.968, 8.006, 23.253], [1.47, 2.757, 23.25], [10.219, 5.343, 24.351], [6.497, 6.479, 15.761], [6.739, 1.362, 20.588], [4.92, 7.702, 21.117], [4.967, 2.756, 23.255], [6.717, 1.348, 22.77], [0.243, 0.144, 18.777], [3.114, 4.937, 18.945], [9.14, 2.304, 14.513], [9.441, 8.401, 12.936], [3.034, 7.844, 16.545], [9.125, 7.512, 14.887], [1.468, 8.914, 17.28], [7.976, 5.263, 17.632], [4.1, 0.524, 14.012], [2.312, 1.247, 16.936], [3.176, 10.282, 18.988], [1.458, 10.442, 20.94], [9.958, 6.493, 16.901], [10.201, 2.606, 19.292], [5.572, 1.796, 14.698], [10.31, 5.084, 18.735], [4.188, 4.031, 11.614], [3.187, 7.638, 14.607], [6.535, 0.286, 18.781], [10.316, 2.719, 11.823], [1.462, 2.973, 17.341], [8.373, 5.253, 20.458], [8.79, 0.162, 17.804], [5.161, 9.144, 19.166], [6.952, 8.62, 15.54], [1.412, 5.27, 20.796], [5.153, 8.546, 17.04], [8.539, 0.227, 20.159]]}, "structure_after_r2SCAN": {"cell_angstrom": [10.5, 10.5, 30.0], "elements": "O Si O Si O O O Si O O Si Si O O Si Si O Si O Si O O O O O O Si O O Si Si O Si O O O O O O O O O Si O Si Si Si Si O O O O O O O O Si Si O O O O Si Si O O Si O O O O Si O O Hf O Hf O O O O O O O Hf Hf O Hf O O O O O O O O O O O Hf O Hf O O O Hf Hf O Hf O Hf O O O O Hf O O O O O Hf Hf Hf O Hf O Hf O O O O O Hf Hf O Hf Hf Hf O Hf O Hf O O O O Pa Pa O O O Pa Pa O O Pa O O O O O O O O O Pa Pa Pa O O O", "tags": "1001101011100111000101100011100111001000000110010111100010001011001111101211211111111112221221112222222121112221222121212221111122212112222111221111111111111111111111111111", "positions_angstrom": [[3.174, 9.777, 12.443], [8.084, 5.656, 6.642], [2.458, 1.23, 7.839], [0.865, 1.545, 11.967], [4.15, 6.046, 9.902], [4.621, 7.228, 5.548], [2.741, 2.843, 9.847], [8.967, 0.831, 7.227], [6.151, 8.139, 10.54], [7.053, 0.095, 10.751], [3.564, 2.655, 11.23], [7.81, 8.662, 6.844], [7.625, 8.585, 8.477], [8.462, 6.85, 10.69], [4.646, 5.565, 11.343], [6.699, 9.35, 9.643], [8.011, 5.58, 8.271], [2.859, 3.557, 5.81], [8.404, 7.239, 6.316], [6.993, 7.044, 11.4], [5.014, 1.647, 7.285], [5.521, 4.321, 17.054], [1.258, 6.525, 16.404], [6.356, 9.006, 6.212], [0.539, 3.223, 8.007], [4.599, 8.04, 8.011], [6.457, 1.608, 11.033], [9.072, 4.411, 10.321], [6.278, 5.603, 11.367], [5.016, 5.669, 5.962], [3.93, 6.607, 8.437], [0.832, 8.116, 13.307], [1.262, 7.386, 9.318], [4.157, 6.598, 12.423], [9.648, 1.973, 6.278], [4.716, 5.544, 7.539], [9.601, 9.422, 10.894], [10.43, 6.488, 8.995], [6.643, 5.344, 5.878], [5.637, 10.237, 8.801], [2.336, 6.854, 8.195], [2.965, 3.714, 7.421], [6.07, 1.26, 8.432], [7.628, 2.497, 11.682], [6.705, 5.168, 16.362], [10.417, 3.417, 6.488], [4.815, 8.59, 6.482], [9.726, 0.864, 14.461], [9.85, 0.458, 8.521], [7.357, 7.706, 12.823], [8.709, 10.166, 13.98], [0.936, 0.688, 10.603], [1.749, 7.228, 10.84], [3.967, 4.629, 5.215], [7.546, 1.38, 7.785], [0.984, 8.976, 9.086], [8.744, 3.926, 14.545], [3.644, 0.997, 6.696], [3.87, 9.921, 6.266], [9.304, 4.615, 6.258], [2.415, 2.069, 12.229], [1.226, 3.705, 5.506], [9.031, 5.83, 9.524], [8.908, 3.533, 11.669], [8.76, 9.914, 6.439], [3.258, 1.998, 5.45], [0.038, 10.114, 9.753], [7.089, 0.294, 16.136], [6.05, 2.319, 9.629], [8.721, 4.467, 12.992], [0.416, 0.744, 13.306], [2.073, 2.758, 8.373], [1.392, 2.618, 20.966], [3.134, 9.209, 22.802], [8.486, 3.796, 18.963], [8.438, 7.74, 21.037], [1.381, 8.095, 23.088], [8.334, 8.691, 16.961], [9.678, 4.849, 15.447], [3.25, 10.168, 15.729], [5.534, 9.537, 14.103], [5.078, 5.342, 20.164], [6.598, 7.794, 19.001], [3.088, 7.761, 18.838], [3.139, 1.147, 20.571], [3.158, 6.395, 20.392], [4.971, 0.097, 20.734], [10.132, 0.182, 24.191], [8.381, 4.28, 24.617], [4.88, 4.279, 24.624], [4.523, 1.971, 17.231], [8.383, 1.474, 24.566], [1.384, 9.534, 24.614], [10.295, 7.769, 18.82], [8.131, 2.291, 17.377], [1.404, 7.836, 20.91], [10.131, 9.21, 22.801], [8.38, 9.532, 24.616], [4.881, 6.722, 24.567], [3.133, 5.429, 24.193], [10.129, 1.432, 22.606], [3.134, 0.179, 24.193], [1.379, 6.724, 24.56], [2.686, 1.931, 14.926], [1.378, 1.475, 24.563], [10.215, 1.253, 20.546], [10.066, 6.553, 20.435], [4.76, 2.614, 20.852], [6.632, 0.18, 24.193], [3.134, 3.96, 22.802], [8.38, 2.844, 23.091], [8.376, 2.638, 20.965], [6.628, 3.961, 22.803], [3.133, 1.433, 22.611], [4.882, 9.531, 24.62], [1.345, 3.869, 19.196], [6.626, 6.683, 22.611], [4.871, 1.621, 11.637], [6.629, 9.211, 22.801], [10.265, 0.622, 15.958], [10.131, 6.682, 22.606], [8.38, 8.095, 23.09], [6.63, 5.429, 24.195], [2.68, 7.905, 12.53], [2.925, 2.455, 19.042], [6.71, 6.594, 20.551], [7.23, 3.996, 15.259], [1.372, 9.106, 19.268], [1.384, 4.282, 24.616], [3.133, 6.683, 22.609], [4.885, 1.474, 24.569], [6.575, 3.069, 19.181], [8.383, 6.721, 24.56], [6.228, 2.184, 16.32], [4.625, 3.692, 18.932], [10.133, 3.958, 22.801], [4.882, 8.093, 23.092], [1.383, 2.844, 23.089], [10.133, 5.43, 24.19], [6.417, 6.543, 15.62], [6.663, 1.437, 20.44], [4.822, 7.8, 20.934], [4.881, 2.843, 23.093], [6.63, 1.435, 22.609], [0.153, 0.229, 18.669], [3.038, 5.01, 18.807], [9.046, 2.339, 14.398], [9.44, 8.393, 12.877], [2.934, 7.997, 16.406], [9.128, 7.568, 14.805], [1.428, 9.106, 17.162], [7.896, 5.34, 17.47], [3.997, 0.597, 13.894], [2.264, 1.339, 16.867], [3.117, 10.356, 18.864], [1.393, 10.519, 20.814], [9.821, 6.573, 16.802], [10.123, 2.686, 19.129], [5.524, 1.851, 14.509], [10.217, 5.176, 18.572], [4.145, 4.069, 11.661], [3.135, 7.593, 14.503], [6.463, 0.32, 18.658], [10.324, 2.754, 11.764], [1.391, 3.062, 17.187], [8.288, 5.328, 20.284], [8.697, 0.225, 17.71], [5.091, 9.191, 19.068], [6.842, 8.7, 15.39], [1.32, 5.357, 20.627], [5.1, 8.65, 16.891], [8.469, 0.334, 20.01]]}, "run_times": ["melt and quench of 2 cells with the learned potential PET-MAD, 64 runs (172 atoms): 2,159 to 5,336 s each on 4 vCPUs (AMD EPYC, Intel Xeon).", "r²SCAN relaxation, 128 runs (172 atoms): 265 to 5,356 s each on 16 vCPUs (AMD EPYC, Intel Xeon).", "HSE06 single point, 4 runs (172 atoms): 489 to 1,378 s each on 16 vCPUs (AMD EPYC, Intel Xeon)."]}